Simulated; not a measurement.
{"material": "Pt(111) on In₂O₃(11−20) (corundum structure)", "family": "metal films on oxides and halides", "design": {"metal": "Pt(111)", "substrate": "rh-In2O3(11-20)"}, "interface": "Pt(111) on In₂O₃(11−20) (corundum structure)", "metal_structure": "fcc", "model": "A clean film on a clean face, at 0 K. It is strained to a common cell with at least six of its atoms to a layer, and never to a smaller one or a multiple of that, even where the two lattices match, so it usually meets the face at many different sites. The work of adhesion is the work to part them, or twice the metal's surface energy if that is less. The contact angle follows from it by the Young–Dupré equation.", "method": "r²SCAN+rVV10 with PAW at 450 eV, in the DFT code. The learned potential PET-MAD searched for the face's reconstruction and the film's placing, and DFT relaxed the lowest that it found, with the ceramic's lower half held and the film's outer layers rigid. There is no dipole correction. Each material's crystal and surface energy, and an insulator's band edges, were calculated once beforehand, and aren't among this design's timed runs.", "check_against_measurements": {"summary": "The work of adhesion was compared with published wetting, mostly read at second hand (Harding 1970, Ogino 1973, Li 1992, Gladkikh 2015, and others). Nearly all is of liquid drops, whose works were divided by 0.78, the median ratio of the liquids' measured tensions to the calculated surface energies. On 46 pairs, changes were 0.73 J/m² off, against 0.84 for predicting none, but changes of substrate alone were no better than predicting none, and Fe, Co and Ni on silica came out about 1 J/m² too low. So the least change is supported only for a change of metal. A single contact angle, fitted to all pairs, does better, at 0.60. Pairs that reacted in the laboratory were left out, though some are allowed here, such as Ti on MgO. The angle was not scored, and the height and the barrier are unchecked. Three pairs that were found later, on Y₂O₃ and BaTiO₃, were missed by 0.4 to 0.6 J/m², and leave those figures nearly as they are. Only 16 of the listed crystals were compared, so the rest are unchecked, as are films of Sb, Bi and compounds.", "properties": {"work of adhesion": {"bar": "missed, with an error in a change of 0.73 J/m² where at most 0.45 was allowed, and 73% of signs right where 80% were needed", "least_change_taken_as_resolved": "0.8 J/m²"}}, "failed": {"a work of adhesion's change between two substrates": "an error in a change of 0.68 J/m², against a bar of 0.45 and 0.60 for predicting no change"}}, "warnings": ["A barrier below about 1 eV may be no barrier at all, since r²SCAN's Fermi level stops near its own conduction edge, which lies up to 0.8 eV below HSE06's."], "work_of_adhesion_J_per_m2": 1.63, "work_to_part_J_per_m2": 1.63, "work_to_part_before_sides_relax_J_per_m2": 2.15, "work_to_part_by_PET_MAD_J_per_m2": 1.18, "contact_angle_degrees": 103, "metal_surface_energy_J_per_m2": 2.1, "ceramic_surface_energy_mean_of_both_faces_J_per_m2": 1.7, "first_layer_above_highest_ceramic_atom_angstrom": 1.94, "first_layer_to_nearest_ceramic_atom": {"Pt–O": {"least_angstrom": 2.07, "mean_angstrom": 2.69}, "Pt–In": {"least_angstrom": 2.73, "mean_angstrom": 3.03}}, "in_the_top_angstrom_of_a_cell_of_the_bare_face": "3 O and 4 In", "area_angstrom2": 92.0, "film_principal_strains": [0.0338, -0.048], "angle_as_laid_between_film_shortest_in_plane_bond_and_face_shortest_repeat_degrees": 25.4, "k_mesh": [3, 3, 1], "electron_barrier_with_HSE06_edges_eV": 0.16, "ceramic_HSE06_gap_on_its_mesh_eV": 2.8, "barrier_range_over_the_middle_atoms_eV": 0.72, "barrier_definition": "The bulk's HSE06 conduction edge, lined up on the electrostatic potential at the slab's middle atoms, less the slab's r²SCAN+rVV10 Fermi level. The range is the span of those atoms' line-ups. That span is between single sites of a thin, relaxed slab, and isn't the mean's error. In 173 test designs the innermost atoms alone moved the mean by at most about 0.25 eV.", "bulk_HSE06_and_r2SCAN_edges_seconds_on_16_CPUs": 55, "structure_relaxed_by_PET_MAD": {"cell_angstrom": [[-7.578, 5.765, 0.0], [-8.373, -5.765, 0.0], [0.0, 0.0, 27.2]], "elements": ["O", "O", "O", "O", "O", "O", "In", "In", "In", "In", "In", "In", "In", "In", "O", "O", "O", "O", "O", "O", "O", "O", "O", "O", "O", "O", "In", "In", "In", "In", "In", "In", "In", "In", "O", "O", "O", "O", "O", "O", "O", "O", "O", "O", "O", "O", "In", "In", "In", "In", "In", "In", "In", "In", "O", "O", "O", "O", "O", "O", "Pt", "Pt", "Pt", "Pt", "Pt", "Pt", "Pt", "Pt", "Pt", "Pt", "Pt", "Pt", "Pt", "Pt", "Pt", "Pt", "Pt", "Pt", "Pt", "Pt", "Pt", "Pt", "Pt", "Pt", "Pt", "Pt", "Pt", "Pt", "Pt", "Pt", "Pt", "Pt", "Pt", "Pt", "Pt", "Pt", "Pt", "Pt", "Pt", "Pt", "Pt", "Pt", "Pt", "Pt", "Pt", "Pt", "Pt", "Pt", "Pt", "Pt", "Pt", "Pt", "Pt", "Pt", "Pt", "Pt"], "positions_angstrom": [[-3.057, -0.058, 5.5], [-11.032, -0.058, 5.5], [-4.689, 2.638, 5.596], [-5.086, -3.127, 5.596], [-7.332, 3.884, 5.654], [-7.729, -1.881, 5.654], [-2.963, 1.767, 6.477], [-10.938, 1.767, 6.477], [-9.262, -0.846, 6.415], [-1.286, -0.846, 6.415], [-12.759, -1.184, 6.22], [-4.784, -1.184, 6.22], [-6.691, 2.103, 6.447], [-7.089, -3.662, 6.447], [-11.034, -2.055, 7.247], [-3.059, -2.055, 7.247], [-9.149, -4.437, 6.888], [-8.752, 1.328, 6.888], [-5.852, 0.238, 7.271], [-13.828, 0.238, 7.271], [-5.773, 2.942, 8.182], [-6.17, -2.822, 8.182], [-8.871, -0.872, 8.562], [-8.474, 4.892, 8.562], [-3.111, 0.86, 8.458], [-11.086, 0.86, 8.458], [-6.526, 4.527, 9.194], [-6.923, -1.238, 9.194], [-5.04, 1.238, 9.194], [-13.016, 1.238, 9.194], [-9.425, -4.527, 9.194], [-9.028, 1.238, 9.194], [-10.911, -1.238, 9.194], [-2.935, -1.238, 9.194], [-7.076, 0.919, 9.813], [-7.465, -4.881, 9.926], [-12.849, -0.897, 9.968], [-4.868, -0.89, 9.999], [-10.101, -2.895, 10.273], [-9.748, 2.829, 10.351], [-1.979, -0.153, 10.952], [-10.038, -0.11, 10.954], [-4.838, 1.928, 11.142], [-12.806, 1.937, 11.221], [-6.796, 4.357, 11.437], [-7.234, -1.288, 11.41], [-3.052, 1.041, 12.201], [-10.903, 1.292, 12.192], [-9.276, -1.85, 11.978], [-8.81, 3.863, 12.047], [-13.108, -1.928, 11.891], [-5.252, -1.871, 11.939], [-6.694, 0.866, 11.882], [-14.591, 0.774, 12.049], [-11.267, -2.7, 12.737], [-10.923, 3.448, 12.769], [-8.536, -3.722, 12.685], [-8.392, 1.742, 12.62], [-4.951, 0.066, 12.799], [-12.639, -0.104, 12.788], [-10.58, 1.427, 14.896], [-13.379, 1.951, 14.832], [-15.198, -0.161, 14.736], [-8.605, 3.635, 14.848], [-14.43, 4.344, 14.744], [-16.21, 2.276, 14.724], [-18.039, 0.277, 14.696], [-11.418, 3.917, 14.81], [-17.158, 4.771, 14.647], [-19.061, 2.757, 14.785], [-12.627, 6.358, 14.809], [-12.508, -0.549, 14.803], [-21.861, 3.116, 14.651], [-15.46, 6.85, 14.635], [-8.777, 2.125, 17.162], [-11.62, 2.505, 17.182], [-13.48, 0.455, 17.167], [-15.298, -1.608, 17.152], [-12.551, 4.964, 17.104], [-14.445, 2.953, 17.156], [-16.292, 0.876, 17.115], [-9.757, 4.599, 17.163], [-15.382, 5.459, 17.041], [-17.2, 3.341, 17.079], [-19.094, 1.319, 17.084], [-18.191, 5.787, 17.179], [-20.058, 3.776, 17.089], [-13.498, 7.446, 17.082], [-7.121, 2.682, 19.434], [-9.941, 3.093, 19.434], [-11.792, 1.035, 19.434], [-13.643, -1.024, 19.434], [-10.91, 5.564, 19.434], [-12.761, 3.505, 19.434], [-14.612, 1.446, 19.434], [-16.463, -0.612, 19.434], [-13.73, 5.976, 19.434], [-15.581, 3.917, 19.434], [-17.432, 1.858, 19.434], [-16.551, 6.387, 19.434], [-18.401, 4.329, 19.434], [-20.252, 2.27, 19.434], [-10.235, 1.584, 21.7], [-13.055, 1.995, 21.7], [-14.906, -0.064, 21.7], [-8.384, 3.642, 21.7], [-14.024, 4.466, 21.7], [-15.875, 2.407, 21.7], [-17.726, 0.348, 21.7], [-11.204, 4.054, 21.7], [-16.844, 4.878, 21.7], [-18.695, 2.819, 21.7], [-12.174, 6.525, 21.7], [-12.086, -0.475, 21.7], [-21.515, 3.231, 21.7], [-14.994, 6.936, 21.7]]}, "structure_relaxed_by_DFT": {"cell_angstrom": [[-7.578, 5.765, 0.0], [-8.373, -5.765, 0.0], [0.0, 0.0, 27.2]], "elements": ["O", "O", "O", "O", "O", "O", "In", "In", "In", "In", "In", "In", "In", "In", "O", "O", "O", "O", "O", "O", "O", "O", "O", "O", "O", "O", "In", "In", "In", "In", "In", "In", "In", "In", "O", "O", "O", "O", "O", "O", "O", "O", "O", "O", "O", "O", "In", "In", "In", "In", "In", "In", "In", "In", "O", "O", "O", "O", "O", "O", "Pt", "Pt", "Pt", "Pt", "Pt", "Pt", "Pt", "Pt", "Pt", "Pt", "Pt", "Pt", "Pt", "Pt", "Pt", "Pt", "Pt", "Pt", "Pt", "Pt", "Pt", "Pt", "Pt", "Pt", "Pt", "Pt", "Pt", "Pt", "Pt", "Pt", "Pt", "Pt", "Pt", "Pt", "Pt", "Pt", "Pt", "Pt", "Pt", "Pt", "Pt", "Pt", "Pt", "Pt", "Pt", "Pt", "Pt", "Pt", "Pt", "Pt", "Pt", "Pt", "Pt", "Pt", "Pt", "Pt"], "positions_angstrom": [[-3.057, -0.058, 5.5], [-11.032, -0.058, 5.5], [-4.689, 2.638, 5.596], [-5.086, -3.127, 5.596], [-7.332, 3.884, 5.654], [-7.729, -1.881, 5.654], [-2.963, 1.767, 6.477], [-10.938, 1.767, 6.477], [-9.262, -0.846, 6.415], [-1.286, -0.846, 6.415], [-12.759, -1.184, 6.22], [-4.784, -1.184, 6.22], [-6.691, 2.103, 6.447], [-7.089, -3.662, 6.447], [-11.034, -2.055, 7.247], [-3.059, -2.055, 7.247], [-9.149, -4.437, 6.888], [-8.752, 1.328, 6.888], [-5.852, 0.238, 7.271], [-13.828, 0.238, 7.271], [-5.773, 2.942, 8.182], [-6.17, -2.822, 8.182], [-8.871, -0.872, 8.562], [-8.474, 4.892, 8.562], [-3.111, 0.86, 8.458], [-11.086, 0.86, 8.458], [-6.526, 4.527, 9.194], [-6.923, -1.238, 9.194], [-5.04, 1.238, 9.194], [-13.016, 1.238, 9.194], [-9.425, -4.527, 9.194], [-9.028, 1.238, 9.194], [-10.911, -1.238, 9.194], [-2.935, -1.238, 9.194], [-7.074, 0.924, 9.796], [-7.462, -4.872, 9.914], [-12.849, -0.903, 9.959], [-4.87, -0.892, 9.993], [-10.087, -2.886, 10.245], [-9.74, 2.836, 10.338], [-1.982, -0.133, 10.937], [-10.022, -0.1, 10.93], [-4.839, 1.933, 11.132], [-12.799, 1.947, 11.197], [-6.806, 4.368, 11.406], [-7.241, -1.28, 11.392], [-3.072, 1.039, 12.197], [-10.878, 1.32, 12.159], [-9.277, -1.841, 11.965], [-8.807, 3.893, 12.057], [-13.137, -1.928, 11.916], [-5.276, -1.88, 11.96], [-6.702, 0.876, 11.872], [-14.578, 0.786, 12.046], [-11.258, -2.686, 12.686], [-10.914, 3.481, 12.725], [-8.532, -3.701, 12.647], [-8.408, 1.748, 12.591], [-4.957, 0.064, 12.783], [-12.584, -0.088, 12.743], [-10.538, 1.462, 14.862], [-13.318, 2.015, 14.772], [-15.136, -0.115, 14.706], [-8.54, 3.679, 14.829], [-14.427, 4.381, 14.708], [-16.174, 2.311, 14.703], [-18.001, 0.303, 14.67], [-11.358, 3.961, 14.789], [-17.149, 4.796, 14.638], [-19.032, 2.759, 14.735], [-12.615, 6.391, 14.778], [-12.44, -0.516, 14.76], [-21.815, 3.153, 14.598], [-15.445, 6.873, 14.618], [-8.768, 2.143, 17.094], [-11.618, 2.5, 17.118], [-13.484, 0.476, 17.089], [-15.265, -1.602, 17.083], [-12.557, 4.962, 17.056], [-14.453, 2.96, 17.077], [-16.287, 0.866, 17.06], [-9.756, 4.604, 17.095], [-15.387, 5.466, 17.004], [-17.215, 3.338, 17.029], [-19.101, 1.306, 17.024], [-18.188, 5.785, 17.108], [-20.056, 3.782, 17.031], [-13.502, 7.455, 17.035], [-7.135, 2.667, 19.35], [-9.955, 3.078, 19.35], [-11.806, 1.02, 19.35], [-13.657, -1.039, 19.35], [-10.924, 5.549, 19.35], [-12.775, 3.49, 19.35], [-14.626, 1.431, 19.35], [-16.477, -0.627, 19.35], [-13.744, 5.961, 19.35], [-15.595, 3.902, 19.35], [-17.446, 1.843, 19.35], [-16.564, 6.372, 19.35], [-18.415, 4.314, 19.35], [-20.266, 2.255, 19.35], [-10.249, 1.568, 21.616], [-13.069, 1.98, 21.616], [-14.92, -0.078, 21.616], [-8.398, 3.627, 21.616], [-14.038, 4.451, 21.616], [-15.889, 2.392, 21.616], [-17.74, 0.333, 21.616], [-11.218, 4.039, 21.616], [-16.858, 4.863, 21.616], [-18.709, 2.804, 21.616], [-12.187, 6.51, 21.616], [-12.1, -0.49, 21.616], [-21.529, 3.216, 21.616], [-15.007, 6.921, 21.616]]}, "run_times": ["search of a film's placings with PET-MAD (116 atoms): 66 s on 16 vCPUs (AMD EPYC).", "r²SCAN+rVV10 relaxation of a slab, 5 runs (56 to 116 atoms): 34 to 539 s each on 16 vCPUs (AMD EPYC, Intel Xeon).", "r²SCAN+rVV10 levels of a slab (116 atoms): 111 s on 16 vCPUs (AMD EPYC)."]}